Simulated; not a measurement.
{"formula": "PuSi", "space_group": "Pnma", "property": "relaxed structure and formation energy", "method": {"name": "r²SCAN", "program": "dft", "known_error": "On compounds of Pa to Cm in our tests, with or without rVV10, it missed over 50 measured formation enthalpies by 0.07 to 0.08 eV per atom and 147 volumes by 2.2% on average."}, "notes": ["A learned potential took the relaxation's first steps, and DFT finished it. No distortion of lower symmetry was looked for, except any that an order of spins or orbitals brings, so the crystal may be unstable against one.", "The values with spin–orbit coupling rest on a further run, with no atom moved and the spins started along c. All the others leave it out. With Pa to Cm we haven't tested the coupling's effect on the formation energy against measurement, and it can differ much between functionals and between programs.", "The hull is built from a list of measured and predicted phases of these elements, in the same method. Most of those were relaxed by a learned potential and then loosely by DFT, which in a few left the potential's cell as it was.", "In our tests the cohesive energies of Th to Cm missed by up to 1 eV per atom.", "The density takes Pu's mass number as 244.", "The states at the Fermi level are averaged over about 0.1 eV.", "A partly filled 5f shell has several states in r²SCAN, and a calculation can end in one that is up to 0.1 eV per atom above the lowest, with another gap and another ranking of the magnetic orders. In our tests, r²SCAN's volumes for metals with moments on plutonium ran from 6% too small to 10% too large.", "The moments on plutonium are the spins alone, without the orbital moment, which opposes the spin and is usually as large or larger. The real moments on plutonium, and their order, may be quite different, and in many such metals they vanish. With five 5f electrons plutonium's real moment is about 1 μB at most, and with six it is zero, so a larger spin here doesn't mean a larger real moment.", "Plutonium has no stable isotope, so this crystal is radioactive.", "DFT can miss strong correlation in the 5f bands of plutonium, so the real states at the Fermi level may be quite different.", "r²SCAN can give a metal moments that are too large, or that the real one lacks, and can choose the wrong order."], "caution": "Some of these results are doubtful; see the notes after them.", "values": {"formation_energy_eV_per_atom": -0.68, "energy_above_hull_meV_per_atom": 0, "cohesive_energy_eV_per_atom": 4.63, "band_gap_eV": 0.0, "states_at_fermi_level_per_eV_per_atom": 0.4, "unenhanced_sommerfeld_coefficient_mJ_per_K2_per_mol_of_atoms": 0.94, "density_g_per_cm3": 10.08, "volume_Å3_per_atom": 22.41, "magnetic_order": "ferromagnetic", "kind_of_order_is_decided_in_this_method": true, "net_moment_μB_per_formula_unit": 5.91, "formation_energy_with_spin_orbit_eV_per_atom": -0.658, "band_gap_with_spin_orbit_eV": 0.0, "states_at_fermi_level_with_spin_orbit_per_eV_per_atom": 0.75, "dimensions_of_bonding": 3, "is_polar": false, "nearest_neighbours_Å": {"Si–Si": 2.42, "Pu–Si": 3.01}, "neighbours": {"Pu": "7 Si at 3.01 to 3.20 Å and 6 Pu (2 at 3.66 and 4 at 3.67 Å)", "Si": "2 Si at 2.42 Å (105° apart) and 7 Pu at 3.01 to 3.20 Å"}, "lowest_mixture_of_other_formulas": [{"formula": "Pu5Si4", "space_group": "P4_12_12", "share_of_atoms": 0.643, "formation_energy_eV_per_atom": -0.623, "structure_is_by_analogy": true}, {"formula": "Pu2Si3", "space_group": "Cmcm", "share_of_atoms": 0.357, "formation_energy_eV_per_atom": -0.639, "structure_is_from": "Alexandria"}], "energy_above_that_mixture_meV_per_atom": -51}, "measured": ["Measured at an unlisted temperature: a = 7.933 Å, b = 3.847 Å and c = 5.727 Å (International Conference on Peaceful Uses of Atomic Energy, Geneva 1958: Proceedings 8, 826, 1955; COD 1537742). The relaxed volume is 2.6% larger. In the measured cell, the relaxed fractional coordinates put every atom within 0.12 Å of its measured place.", "Measured: density 10.15 g/cm³ (FeB type, from X-ray cell).", "Measured: density 10.15 g/cm³ (orthorhombic, B27 (FeB type), calculated from lattice constants, X-ray).", "Measured: saturation moment per atom 0.165 μB (saturation magnetisation).", "Measured: volume 21.85 Å³/atom (diffraction)."], "structure": {"cell": {"a": 8.057, "b": 3.839, "c": 5.796}, "sites": [["Pu", "4c", 0.1775, 0.25, 0.1059], ["Si", "4c", 0.0316, 0.25, 0.6186]], "relaxed_in": "r²SCAN", "before_relaxation": {"source": "a measured one from the Crystallography Open Database", "space_group": "Pnma", "cell": {"a": 7.933, "b": 3.847, "c": 5.727}, "sites": [["Pu", "4c", 0.18, 0.25, 0.125], ["Si", "4c", 0.028, 0.25, 0.611]]}}, "notes_on_the_results": {"notes": ["The formation energy is relative to distorted δ-Pu (not its usual form, antiferromagnetic in r²SCAN, unlike the real metal) and diamond Si.", "Another structure of this formula, one built by analogy with a form of NpSi, in space group Cmcm, lies 32 meV per atom above the crystal.", "The relaxed crystal is itself among the listed phases, one from the Materials Project, and the Materials Project or the COD lists a sample in its space group.", "Spin–orbit coupling's change in the states at the Fermi level is so large that it may come from a sharp peak in the density of states, and is then unreliable."]}, "run_times": {"relaxation_and_ground_state": ["r²SCAN single point, 5 runs (8 atoms, spin-polarised): from 34 s (48 k-points) to 2.4 min (240 k-points, light settings) on 4 vCPUs (AMD EPYC), summing to 8.0 min.", "r²SCAN single point, 12 runs (spin-polarised): from 25 s (8 atoms, 240 k-points, light settings) to 3.5 min (16 atoms, 240 k-points) on 16 vCPUs (AMD EPYC), summing to 14 min.", "r²SCAN relaxation, 3 runs (spin-polarised): from 2.0 min (8 atoms, 240 k-points, 7 steps) to 5.6 min (8 atoms, 210 k-points, 6 steps) on 16 vCPUs, summing to 13 min.", "r²SCAN single point with band energies (8 atoms, 490 k-points, bands at 240 k-points, spin-polarised): 66 s on 16 vCPUs (AMD EPYC).", "r²SCAN single point with density of states (8 atoms, 108 k-points, 864-point k-mesh for the density of states, spin-polarised): 30 s on 16 vCPUs (AMD EPYC).", "r²SCAN+SOC single point with density of states (8 atoms, 108 k-points, 864-point k-mesh for the density of states): 1.9 min on 16 vCPUs (AMD EPYC).", "Together these used 8.8 vCPU-hours."]}}